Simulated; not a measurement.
{"formula": "BeP2", "space_group": "P4_12_12", "property": "Bader charges", "method": {"name": "r²SCAN, with Bader's analysis of the density", "program": "our DFT code", "known_error": "In our tests on over 100 crystals, our DFT code's and VASP's mean charges of an element differed by 0.01 e in the median, and by about 0.3 e at most, in perchlorates, where our DFT code's match a calculation with all the electrons."}, "notes": ["A Bader charge is not an oxidation state: in a salt it's usually smaller, and in an alloy it also counts how the atoms share the space.", "Our own script averages the atoms' charges, and gives any maximum of the density on a bond between two like atoms of a non-metal or metalloid to those atoms.", "The remaining notes are on the crystal's structure and ground state.", "The gap in r²SCAN is typically 20 to 30% too narrow, by our tests."], "values": {"mean_charges_e": {"Be": 1.59, "P": -0.8}, "mean_basin_volumes_Å3": {"Be": 2.4, "P": 23.4}}, "structure": {"cell": {"a": 4.798, "c": 17.114}, "sites": [["Be", "8b", 0.1467, 0.343, 0.303], ["P", "8b", 0.0083, 0.9827, 0.6257], ["P", "8b", 0.1696, 0.6798, 0.0525]], "relaxed_in": "r²SCAN", "starting_structure": "a guess, made by putting other elements into another crystal's structure, and relaxing or resizing it with learned potentials"}, "ground_state": {"method": "r²SCAN", "program": "our DFT code", "energy_above_hull_meV_per_atom": 22, "magnetic_order": "none"}, "notes_on_the_results": {"notes": ["The remaining notes are on the crystal's structure and ground state.", "The crystal lies 22 meV per atom above another structure of this formula, one from the Materials Project in space group C2/c."]}, "run_times": {"this_property": ["Our DFT code, r²SCAN single point with Bader charges (24 atoms, 128 k-points): 65 s on 4 vCPUs (AMD EPYC)."]}}